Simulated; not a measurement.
{"formula": "Rh2CoGa", "space_group": "P4/mmm", "property": "Bader charges", "method": {"name": "r²SCAN, with Bader's analysis of the density", "program": "our DFT code", "known_error": "In our tests on over 100 crystals, our DFT code's and VASP's mean charges of an element differed by 0.01 e in the median, and by about 0.3 e at most, in perchlorates, where our DFT code's match a calculation with all the electrons."}, "notes": ["A Bader charge is not an oxidation state: in a salt it's usually smaller, and in an alloy it also counts how the atoms share the space.", "Our own script averages the atoms' charges, and gives any maximum of the density on a bond between two like atoms of a non-metal or metalloid to those atoms.", "Electrons between the atoms, as in an electride, count as an atom's unless the density has a maximum there.", "The remaining notes are on the crystal's structure and ground state.", "r²SCAN puts the magnetic metals Cr, Fe and Co too low in energy beside many of their compounds, so one that has been made can seem unstable, most of all where that element is among its competing phases.", "r²SCAN can give a metal moments that are too large, or that the real one lacks, and can choose the wrong order."], "structure": {"cell": {"a": 4.214, "c": 2.992}, "sites": [["Rh", "2e", 0, 0.5, 0.5], ["Co", "1a", 0, 0, 0], ["Ga", "1c", 0.5, 0.5, 0]], "relaxed_in": "r²SCAN", "starting_structure": "a calculated one from the Alexandria database"}, "values": {"mean_charges_e": {"Rh": -0.56, "Co": 0.49, "Ga": 0.62}, "mean_basin_volumes_Å3": {"Rh": 16.0, "Co": 10.3, "Ga": 10.8}}, "ground_state": {"method": "r²SCAN", "program": "our DFT code", "energy_above_hull_meV_per_atom": 5, "magnetic_order": "ferromagnetic"}, "run_times": {"this_property": ["Our DFT code, r²SCAN single point with Bader charges (4 atoms, 3,872 k-points, spin-polarised): 2.0 min on 4 vCPUs (AMD EPYC)."]}}